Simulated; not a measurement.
{"formula": "V6IrGa", "space_group": "Amm2", "property": "electric field gradients and quadrupole couplings", "method": {"name": "r²SCAN", "program": "dft", "known_error": "These runs use's own PAW data, which differ from the ground state's."}, "notes": ["The gradients are for atoms at rest. Vzz is the tensor's principal value of largest size. A coupling is the size of eQVzz/h, for the isotope's tabulated quadrupole moment Q (Stone, IAEA, INDC(NDS)-0833, 2021). A site's number counts its element's sites in the structure's order.", "Spin–orbit coupling is left out, which can move the gradients at and beside Ir. In our tests it moved some heavy elements' by next to nothing, and Bi's in Bi₂Se₃ by over half."], "caution": "Some of these results are doubtful; see the notes after them.", "structure": {"cell": {"a": 4.228, "b": 5.954, "c": 8.491}, "sites": [["V", "2a", 0, 0, 0], ["V", "2b", 0.5, 0, 0.2584], ["V", "4d", 0, 0.2395, 0.2525], ["V", "4e", 0.5, 0.2424, 0.0122], ["Ir", "2a", 0, 0, 0.5094], ["Ga", "2b", 0.5, 0, 0.7645]], "relaxed_in": "r²SCAN", "starting_structure": "a calculated one from the Alexandria database"}, "values": {"sites": {"V1": {"Vzz_1e21_V_per_m2": 1.26, "asymmetry": 0.83, "isotope": "51V", "quadrupole_coupling_size_MHz": 1.58, "highest_NQR_line_MHz": 0.314}, "V2": {"Vzz_1e21_V_per_m2": 2.91, "asymmetry": 0.27, "isotope": "51V", "quadrupole_coupling_size_MHz": 3.66, "highest_NQR_line_MHz": 0.778}, "V3": {"Vzz_1e21_V_per_m2": -1.94, "asymmetry": 0.7, "isotope": "51V", "quadrupole_coupling_size_MHz": 2.44, "highest_NQR_line_MHz": 0.496}, "V4": {"Vzz_1e21_V_per_m2": 2.93, "asymmetry": 0.27, "isotope": "51V", "quadrupole_coupling_size_MHz": 3.68, "highest_NQR_line_MHz": 0.783}, "Ir": {"Vzz_1e21_V_per_m2": -9.94, "asymmetry": 0.16, "Vzz_axis": "along b", "isotope": "191Ir", "quadrupole_coupling_size_MHz": 196, "highest_NQR_line_MHz": 98.5}, "Ga": {"Vzz_1e21_V_per_m2": -1.63, "asymmetry": 0.82, "isotope": "69Ga", "quadrupole_coupling_size_MHz": 6.75, "highest_NQR_line_MHz": 3.74}}}, "ground_state": {"method": "r²SCAN", "program": "dft", "energy_above_hull_meV_per_atom": 85, "magnetic_order": "none"}, "notes_on_the_results": {"notes": ["By Löwdin's projections in the DFT code, Ir's d orbitals hold 7.84 electrons, and dxy + dx²−y² − (dxz + dyz)/2 − dz² is −0.02, with z along the axis of Vzz. These counts move charge from anions to cations, so they compare only between sites with like neighbours, and to about 0.03 electron. A positive imbalance makes Vzz more positive, but uneven p orbitals, which aren't counted, often outweigh it.", "The gradient at Ir is less sure than the known error says.", "At V1, V2, V3, V4 and Ga, a coarser mesh of k-points may change the gradient by up to a quarter, or by 0.04 × 10²¹ V/m² where it is small.", "Where the asymmetry is near 1, Vzz's sign and axis say little.", "The remaining notes are on the crystal's structure and ground state.", "Another structure of this formula, one from OQMD in space group Pm-3, lies 72 meV per atom below the crystal."]}, "run_times": {"this_property": ["r²SCAN single point with electric field gradients (8 atoms, 3,920 k-points): 5.2 min on 4 vCPUs (Intel Xeon).", "r²SCAN single point with electric field gradients on a coarser k-mesh as a check (8 atoms, 1,728 k-points): 2.0 min on 4 vCPUs (Intel Xeon).", "r²SCAN single point (8 atoms, 900 k-points): 97 s on 4 vCPUs (Intel Xeon).", "Together these used 35 vCPU-minutes."]}}